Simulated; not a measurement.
{"formula": "VO(PO4)", "space_group": "P4/n", "property": "vacancy", "of": {"defect": "V vacancy", "charge": 0}, "method": {"name": "r²SCAN+rVV10 supercell, relaxed in a fixed cell", "program": "dft", "known_error": "In 25 pure metals the vacancy's energy was 0.3 eV from the measured one on average and up to 1.1 eV off, and five vacancies other than O's in compounds with a gap were 0.2 to 1.1 eV too low; no alloy or metallic compound was checked, and of magnetic compounds only two oxides, whose O vacancies were 0.3 and 0.9 eV too high."}, "notes": ["Only the neutral defect was calculated, though in a crystal with a gap a charged one may cost less.", "The remaining notes are on the crystal's structure and ground state.", "In our tests on thirteen oxides of pentavalent V, the gap in r²SCAN was from 13% narrower than the measured one to 30% wider, and more often wider."], "caution": "Some of these results are doubtful; see the notes after them.", "structure": {"origin_choice": 2, "cell": {"a": 6.006, "c": 4.243}, "sites": [["V", "2c", 0.25, 0.25, 0.2957], ["P", "2a", 0.25, 0.75, 0], ["O", "2c", 0.25, 0.25, 0.667], ["O", "8g", 0.05, 0.6961, 0.7903]], "relaxed_in": "r²SCAN+rVV10", "starting_structure": "a calculated one from the Materials Project"}, "values": {"formation_energy_with_its_atom_put_in_its_element_eV": null, "element_as": null, "change_of_net_moment_muB": null}, "ground_state": {"method": "r²SCAN+rVV10", "program": "dft", "energy_above_hull_meV_per_atom": 0, "magnetic_order": "none"}, "notes_on_the_results": {"notes": ["Those differ slightly, which adds to the error of any difference between the runs, and can by itself fail a check.", "Its energy isn't settled. Of the 55 atoms over 5.7 Å away, it moves 1 by more than the 0.5 Å that is allowed. The largest such move is O's 0.63 Å, so the supercell may be too small for it, or the crystal unstable. In a supercell of 112 atoms that repeats every 12.0 Å, the calculation gave 13.99 eV for the vacancy, against bcc V (space group Im-3m). The cell's net moment changed by 1.00 μB. A lone vacancy's energy in this crystal may be very different, so nothing here counts as a value. A learned potential (PET-OMat) gave DFT its first guess. Seven further starting structures for DFT had a new bond or two between the vacancy's anions, or one anion moved into the empty site. Those gave no clearly lower form."]}, "run_times": {"this_property": ["The learned potential PET-OMat, relaxations of a supercell with a vacancy (111 atoms, 1 defect position): 2.6 min on 16 vCPUs (AMD EPYC).", "r²SCAN+rVV10 relaxation in a fixed cell, 19 runs (2×2×2 k-mesh): from 30 s (112 atoms, 7 steps) to 5.3 min (111 atoms, spin-polarised, 12 steps) on 16 vCPUs, summing to 40 min.", "r²SCAN+rVV10 single point, 17 runs (111 atoms, spin-polarised): from 33 s (2×2×2 k-mesh) to 3.4 min (16 k-points) on 16 vCPUs, summing to 21 min.", "r²SCAN+rVV10 single point, 2 runs (14 atoms): 11 s (64 k-points) and 13 s (128 k-points) on 4 vCPUs (Intel Xeon).", "r²SCAN+rVV10 single point, with its SCF unconverged (111 atoms, 2×2×2 k-mesh, spin-polarised): 8.0 min on 16 vCPUs (AMD EPYC).", "r²SCAN+rVV10 single point (111 atoms, 2×2×2 k-mesh, spin-polarised): 50 min on 32 vCPUs (Intel Xeon).", "Together these used 46 vCPU-hours.", "Its runs, timed or not, include those on the perfect crystal, but not any shared ones behind its element's energy."]}}